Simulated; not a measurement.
{"formula": "Zr8O2N", "space_group": "P-3m1", "property": "relaxed structure and formation energy", "method": {"name": "r²SCAN", "program": "dft", "known_error": "On compounds other than oxides and halides in our tests, it missed measured formation enthalpies by 0.06 eV per atom and volumes by 1.6% on average. Its competing phases and elements may have used one too. Put on one zero, their energies agreed within 0.13 meV per atom in nine of ten, but about one magnetic run in fifty ended in another state."}, "notes": ["The hull is built from a list of measured and predicted phases of these elements, in the same method. Most of those were relaxed by a learned potential and then loosely by DFT, which in a few left the potential's cell as it was.", "In our tests the cohesive energies of 22 transition metals missed by 0.4 eV per atom on average, and a compound carries its elements' errors in proportion.", "The states at the Fermi level are averaged over about 0.1 eV.", "A label such as Zr1 counts that element's sites, in the structure's order.", "The formation energy is relative to ω-Zr (lower in r²SCAN than its usual form), O₂ molecules and N₂ molecules.", "Our list of phases has no other structure of this formula, so none was compared."], "values": {"formation_energy_eV_per_atom": -1.389, "energy_above_hull_meV_per_atom": 94, "cohesive_energy_eV_per_atom": 6.48, "band_gap_eV": 0.0, "states_at_fermi_level_per_eV_per_atom": 0.8, "unenhanced_sommerfeld_coefficient_mJ_per_K2_per_mol_of_atoms": 1.89, "density_g_per_cm3": 6.31, "volume_Å3_per_atom": 18.56, "magnetic_order": "none", "dimensions_of_bonding": 3, "is_polar": false, "nearest_neighbours_Å": {"Zr–O": 2.08, "Zr–N": 2.24}, "neighbours": {"Zr1": "2 O at 2.33 and 2.75 Å (180° apart) and 12 Zr (3 at 3.22, 3 at 3.35 and 6 at 3.41 Å)", "Zr2": "1 O at 2.08 Å, 1 N at 2.24 Å (O–Zr–N 142°) and 12 Zr at 3.14 to 3.60 Å", "O": "5 Zr (3 at 2.08, 1 at 2.33 and 1 at 2.75 Å) [distorted OZr₅ trigonal bipyramid]", "N": "6 Zr at 2.24 Å [NZr₆ octahedron]"}, "lowest_mixture_of_other_formulas": [{"formula": "Zr3O", "space_group": "R-3c", "share_of_atoms": 0.727, "formation_energy_eV_per_atom": -1.52, "structure_is_from": "the Materials Project"}, {"formula": "Zr2N", "space_group": "P4_2/mnm", "share_of_atoms": 0.273, "formation_energy_eV_per_atom": -1.38, "structure_is_from": "the Materials Project"}], "energy_above_that_mixture_meV_per_atom": 94}, "structure": {"cell": {"a": 6.806, "c": 5.089}, "sites": [["Zr", "2d", "1/3", "2/3", 0.2343], ["Zr", "6i", 0.1569, 0.8431, 0.7502], ["O", "2d", "1/3", "2/3", 0.7757], ["N", "1a", 0, 0, 0]], "relaxed_in": "r²SCAN", "before_relaxation": {"source": "a calculated one from the Alexandria database", "space_group": "P-3m1", "cell": {"a": 6.839, "c": 5.126}, "sites": [["Zr", "2d", "1/3", "2/3", 0.2291], ["Zr", "6i", 0.1561, 0.8439, 0.7486], ["O", "2d", "1/3", "2/3", 0.7815], ["N", "1a", 0, 0, 0]]}}, "notes_on_the_results": {"notes": ["DFT reaches this structure both by itself and after a learned potential has taken the relaxation's first steps. No distortion of lower symmetry was looked for, except any that an order of spins or orbitals brings, so the crystal may be unstable against one.", "No lower state came from starting with parallel or opposed spins. The first, coarse run had moments, which died in the relaxation."]}, "run_times": {"relaxation_and_ground_state": ["The learned potential PET-MAD, first guess at the structure, which DFT may not use (11 atoms): 12 s on 4 vCPUs (AMD EPYC).", "r²SCAN single point, 11 runs (11 atoms): from 9 s (175 k-points, light settings) to 30 s (175 k-points, spin-polarised, light settings) on 4 vCPUs (AMD EPYC), summing to 3.3 min.", "r²SCAN single point, 2 runs (22 atoms, 100 k-points, spin-polarised, light settings): 10 to 11 s each on 16 vCPUs (AMD EPYC).", "r²SCAN relaxation, 3 runs (11 atoms, spin-polarised): from 11 s (96 k-points, 4 steps) to 19 s (243 k-points, 7 steps) on 16 vCPUs (AMD EPYC), summing to 41 s.", "r²SCAN single point with band energies (11 atoms, 243 k-points, bands at 142 k-points): 11 s on 16 vCPUs (AMD EPYC).", "Together these used 33 vCPU-minutes."]}}